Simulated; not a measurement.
{"formula": "C10H5FN2", "space_group": "P-1", "property": "refractive index and optical absorption", "method": {"name": "r²SCAN+rVV10 by independent particles, moved to HSE06's gap, without excitons, local fields, phonons or spin–orbit coupling", "program": "dft", "known_error": "In our tests on three crystals of molecules or rare-gas atoms the refractive index was 6 to 9% too high, partly because their relaxed cells are denser than the measured ones."}, "notes": ["Local fields, which are strong in a molecule or a molecular ion, would lower the index most along its bonds, and can halve the birefringence.", "The onsets rest on HSE06's gap, which is too narrow in such crystals, and leave out excitons, which lower a real edge and so take back much of that error, or reverse it. In our two tests, that gap lay 0.3 and 0.4 eV above the measured edge of absorption.", "Coordinates of k are in the reciprocal axes of the conventional cell.", "The remaining notes are on the crystal's structure and ground state.", "In a crystal of molecules, the gap in r²SCAN+rVV10 was typically 35 to 45% narrower than by G₀W₀ in our tests."], "values": {"refractive_index_at_long_wavelengths": 1.88, "electronic_permittivity": 3.64, "refractive_index_at_589_nm": 2.0, "refractive_index_at_589_nm_by_polarisation": {"at 21° from b": 1.53, "at 19° from a": 1.94, "at 48° from c": 2.54}, "birefringence_at_long_wavelengths": 0.759, "birefringence_at_589_nm": 1.011, "abbe_number": 7.7, "onset_of_direct_absorption_at_1_per_μm_eV": 3.16, "onset_above_band_gap_eV": 0.08, "onset_of_direct_absorption_at_10_per_μm_eV": 3.22, "direct_absorption_at_589_nm_per_μm": 0, "efficiency_of_an_ideal_solar_cell_0.5_μm_thick_by_direct_absorption_percent": 3.0}, "structure": {"cell": {"a": 6.818, "b": 7.029, "c": 8.896, "alpha": 104.68, "beta": 99.49, "gamma": 102.98}, "sites": [["C", "2i", 0.0053, 0.3869, 0.1728], ["C", "2i", 0.02, 0.0869, 0.7602], ["C", "2i", 0.0501, 0.7469, 0.9881], ["C", "2i", 0.0896, 0.2183, 0.9146], ["C", "2i", 0.1904, 0.0111, 0.2962], ["C", "2i", 0.1955, 0.4938, 0.2719], ["C", "2i", 0.2055, 0.6209, 0.4266], ["C", "2i", 0.2627, 0.846, 0.0525], ["C", "2i", 0.3345, 0.9792, 0.2063], ["C", "2i", 0.3896, 0.4934, 0.2345], ["H", "2i", 0.1247, 0.5938, 0.7749], ["H", "2i", 0.1247, 0.0589, 0.6833], ["H", "2i", 0.2529, 0.2971, 0.9575], ["H", "2i", 0.3708, 0.8147, 0.979], ["H", "2i", 0.4972, 0.0575, 0.2579], ["N", "2i", 0.2132, 0.727, 0.5517], ["N", "2i", 0.45, 0.5047, 0.7931], ["F", "2i", 0.2579, 0.1413, 0.445]], "relaxed_in": "r²SCAN+rVV10", "starting_structure": "a measured one from the Crystallography Open Database"}, "ground_state": {"method": "r²SCAN+rVV10", "program": "dft", "energy_above_hull_meV_per_atom": 397, "magnetic_order": "none"}, "notes_on_the_results": {"notes": ["Every transition is moved up by 0.67 eV, which makes the least direct gap 3.16 eV, as in HSE06. The band gap in HSE06 is 3.08 eV, and without phonons nothing is absorbed between the two.", "The transition across r²SCAN+rVV10's least direct gap, at the zone-boundary point k = (0, 0.5, −0.5), is allowed: its Kane energy 2|p|²/m is 1.69 eV, as a mean over polarisations.", "Some polarisation reaches 1 per μm at 3.16 eV, and at 4.03 eV all of them do, a spread of 0.87 eV. The first polarisation lies at 44° from c and the last at 24° from a, 87° apart.", "Up to 10 eV, the mean ε₂, smoothed by 0.1 eV, has 8 peaks, of which the lowest in energy and the most prominent are 5.6 at 3.4 eV, 6.1 at 3.8 eV, 3.5 at 6.2 eV and 3.4 at 6.9 eV.", "The mean indices, the absorption, its onsets and the efficiency are from n and k averaged over the three principal polarisations, whose permittivities are the eigenvalues of the complex tensor. The electronic permittivity is the mean of those eigenvalues in the static limit, and so needn't be the mean index squared.", "Sunlight (AM1.5G) offers 1.4 mA/cm² above the band gap of 3.08 eV, of which a film 500 nm thick on a mirror, with no reflection at its front, absorbs 1.2 by direct transitions. With only the radiative loss of a perfect absorber with that gap, a film's efficiency would be 3.0%.", "At photon energies where a polarisation has a negative ε₁ and an ε₂ under 0.05, it reflects light and hardly absorbs it, so its k counts as zero in the absorption, the onsets and the efficiency.", "The remaining notes are on the crystal's structure and ground state.", "Its volume ends 8% smaller than in the measured structure from which it began. The calculation leaves out thermal and zero-point expansion."]}, "run_times": {"this_property": ["HSE06 single point with band energies (36 atoms, 30 k-points, bands at 6 k-points): 25 s on 16 vCPUs (AMD EPYC).", "r²SCAN+rVV10 single point with independent-particle optics (36 atoms, 48 k-points, 154 bands, k·p interpolation between the k-points): 30 s on 16 vCPUs (AMD EPYC).", "r²SCAN+rVV10 single point with independent-particle optics (36 atoms, 48 k-points, 1 k-point for the optics, 48 empty bands): 18 s on 16 vCPUs (AMD EPYC).", "Together these used 19 vCPU-minutes."]}}